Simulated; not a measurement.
{"material": "amorphous P₀.₇Lu₀.₃O₂.₂ on GaN", "family": "amorphous insulators on GaN and silicon carbide", "design": {"channel": "GaN", "host": "P", "guest": "Lu", "share": 0.3, "nitrogen": 0}, "what": "band alignment of amorphous P₀.₇Lu₀.₃O₂.₂ on GaN(0001)", "method": "The line-up is the mean of 10 stacks in r²SCAN, and the insulator's edges are the median of 6 vibrating cells in dielectric-dependent PBE0. All were quenched with the learned potential PET-MAD. The channel's edges are HSE06's, with spin–orbit coupling. The code is our DFT code, but for the channel's lattice and spin–orbit shift and the permittivity, which are VASP's. The interfaces are abrupt, with no interlayer. A stack has a gap if r²SCAN gives it over 0.3 eV at its one k-point. The others are averaged in, and the barriers are unsound if they are the majority. The optical permittivity is from r²SCAN in VASP.", "check_against_measurements": {"summary": "Barriers for holes were compared with 18 photoemission values from three groups, mostly of simple oxides on GaN. A change of insulator within one group's values was 0.63 eV off, against 1.03 eV for predicting no change, but among the metal oxides alone it was hardly better than predicting no change. Barriers for electrons failed the same check (1.6 eV off, no better than no change), and oxynitrides, the interface's own dipole and the other properties are unchecked.", "properties": {"barrier for holes": {"bar": "missed, with an error in a change of 0.63 eV, where 0.5 was allowed and predicting no change gives 1.03", "least_change_taken_as_resolved": "0.65 eV"}}, "failed": {"barrier for electrons": "an error in a change of 1.63 eV, against a bar of 0.50 and 1.60 for predicting no change"}}, "known_limit": "Against 12 measured cases on GaN and SiC, ten of this method's conduction edges were within about 0.8 eV, as often high as low. MgO's was about 3 eV too low, and that of an oxide of Al and Ti 1.5 eV too high. So a change in the barrier for electrons between insulators was no better than predicting none.", "caveats": ["By our own rule, a cell is partly crystallised if its cations' strongest Bragg peak is over half a perfect crystal's. Glassy ones have 0.15 to 0.4 of it, and some lie between.", "The hybrid's gaps of these glasses can miss those of real films by about 2 eV either way. Silica's is 9.9 eV against a measured 8.9 (Afanas'ev and Stesmans, 2000), and MgO's barriers on GaN are 2.3 eV for holes and 0.1 for electrons, against a measured 1.2 and 2.8 (Supardan and colleagues, 2019)."], "percent_of_stacks_with_a_gap": 100.0, "channel_gap_ev": 3.154, "values": {"electron_barrier_ev": 4.217, "hole_barrier_ev": 1.796, "insulator_gap_ev": 9.166, "density_g_cm3": 3.465, "optical_permittivity": 2.231}, "standard_errors_of_sampling": {"electron_barrier_ev": 0.185, "hole_barrier_ev": 0.216, "insulator_gap_ev": 0.179, "density_g_cm3": 0.079, "optical_permittivity": 0.042}, "partly_crystallised_but_counted_with_the_rest": {"stacks": "0 of 10", "cells_of_the_glass": "0 of 6"}, "definitions": "The barrier for holes is the channel's valence edge less the insulator's, and that for electrons is the insulator's conduction edge less the channel's. By our own rule, the glass's valence edge passes over one filled level for every 20 anions, which in oxides usually puts it 0.2 to 0.7 eV under the highest, and with nitrogen can put it further. Its conduction edge passes over up to as many empty levels that are spread over fewer than ten atoms.", "run_times": ["r²SCAN and HSE06 on the channel's crystal in our DFT code (4 atoms): 11 s on 16 vCPUs (Intel Xeon).", "melt, quench and vibrations of the glass with PET-MAD, 6 runs (109 atoms): 2,898 to 3,067 s each on 4 vCPUs (AMD EPYC).", "r²SCAN relaxation of the glass in our DFT code, 6 runs (109 atoms): 310 to 985 s each on 16 vCPUs (Intel Xeon).", "levels of the glass in our DFT code, once with HSE06 and twice with dielectric-dependent PBE0, 6 runs (109 atoms): 480 to 812 s each on 16 vCPUs (Intel Xeon).", "melt and quench of the insulator on the channel with PET-MAD, 10 runs (292 atoms): 722 to 2,071 s each on 16 vCPUs (AMD EPYC, Intel Xeon).", "r²SCAN relaxation of the stack in our DFT code, 10 runs (382 atoms): 522 to 1,397 s each on 16 vCPUs (Intel Xeon)."]}